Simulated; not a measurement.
{"formula": "CaMnTe2", "space_group": "P-3m1", "property": "magnetic ground state among collinear orders", "method": {"name": "r²SCAN+rVV10", "program": "dft", "known_error": "On insulators without a U in our tests, it told rightly whether a magnet has a net moment or is an antiferromagnet in 124 of 135, missed measured ordered moments by 0.4 μB on average, and gave an order to 9 of 22 that really have none. Its competing phases and elements may have used any of our builds. Put on one zero, their energies agreed within 0.13 meV per atom in nine of ten, but about one magnetic run in fifty ended in another state."}, "notes": ["The moments are spins alone, and a site's is that within a sphere whose radius is about 0.4 of its atom's shortest bond.", "The values with spin–orbit coupling rest on a further run, with no atom moved and the spins started along c. All the others leave it out.", "Without a U, the gap in r²SCAN+rVV10 of a compound with moments on an open d shell can be several times too narrow.", "The nearest spins form triangles, whose three spins can't all be opposed. So a non-collinear order, which this search leaves out, may be lower."], "caution": "Some of these results are doubtful; see the notes after them.", "structure": {"cell": {"a": 4.265, "c": 7.151}, "sites": [["Ca", "1a", 0, 0, 0], ["Mn", "1b", 0, 0, 0.5], ["Te", "2d", "1/3", "2/3", 0.2749]], "relaxed_in": "r²SCAN+rVV10", "starting_structure": "a calculated one from the Alexandria database"}, "values": {"magnetic_order": "antiferromagnetic", "kind_of_order_is_decided_in_this_method": true, "net_moment_μB_per_formula_unit": 0.0, "site_moments_μB": {"Mn": [4.49, -4.49]}, "with_spin_orbit": {"sizes_of_spin_moments_μB": {"Mn": 4.49}}, "without_it_on_the_same_k_points": {"sizes_of_spin_moments_μB": {"Mn": 4.49}}, "list_of_orders": [{"order": "the ground state's order (spins opposed in 2/3 of the Mn–Mn pairs at 4.27 Å, all at 7.15 Å and 1/3 at 7.39 Å)", "energy_meV_per_magnetic_atom": -8.5}, {"order": "spins opposed in 2/3 of the Mn–Mn pairs at 4.27 Å, none at 7.15 Å and 1/3 at 7.39 Å", "energy_meV_per_magnetic_atom": -8.4}, {"order": "spins opposed in none of the Mn–Mn pairs at 4.27 Å, all at 7.15 Å and none at 7.39 Å", "energy_meV_per_magnetic_atom": -7.5}, {"order": "spins opposed in 2/3 of the Mn–Mn pairs at 4.27 Å, all at 7.15 Å and 2/3 at 7.39 Å", "energy_meV_per_magnetic_atom": -6.2}, {"order": "parallel spins", "energy_meV_per_magnetic_atom": 0}]}, "ground_state": {"method": "r²SCAN+rVV10", "program": "dft", "energy_above_hull_meV_per_atom": 60}, "notes_on_the_results": {"notes": ["By their coarse meshes of k-points, the list's energies can be several meV off.", "Spins are opposed in 2/3 of the Mn–Mn pairs at 4.27 Å.", "This is the lowest state found from six collinear starts. The list's distances and energies, per Mn, are from rougher runs with fewer k-points, on the structure relaxed from parallel spins. With the full k-points, and relaxed only where that promised a gain, this state lies 8.5 meV per Mn below parallel spins. Relaxing this order promised next to no gain, so its structure is the one to which the parallel start relaxed. The list leaves out further states, from −6.1 up."]}}